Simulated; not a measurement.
{"formula": "CaIrIn4", "space_group": "Cmcm", "property": "orbital make-up of the electronic states", "method": {"name": "r²SCAN, with Löwdin's projections of the states", "program": "our DFT code", "known_error": "In our tests on 61 crystals, our DFT code and VASP agreed within 0.05 eV on a centre and 1 point on a share nine times in ten, but another choice of orbitals often changes a share by 10 to 60% of itself, and typically moves a centre by 0.1 eV, or by 0.3 for an early metal's d and 0.7 for a metal's p."}, "notes": ["Our DFT code projects the states on free atoms' orbitals, made orthogonal by Löwdin's method, and our own script averages over energy, so counts and shares are approximate.", "A shell's centre is the mean energy of the middle 80% of its filled states, over all its element's atoms, and its marks are the means around their 10% and 90% points. Its count includes its share of the bonds, so a formally empty shell has one too.", "Energies are from the Fermi level, and states are counted down to −12 eV, or −17 for In 5s and In 5p. A shell may have gaps between its marks, so its centre is a mean and needn't be a level. Weight in a distant band can pull a mark far out, and the centre too.", "Densities of states are of both spins, and are converged to about 5%, except beside narrow peaks and in dips. Those at the Fermi level are averaged over about 0.1 eV, so beside a steep edge they take in its tail.", "The rest of the states lies in shells that aren't named, such as most elements' outer s, or in no orbital, as between the atoms. Most metals' empty p shells aren't projected on, so their neighbours' counts and shares take in part of that weight.", "The empty d shell of Ca is projected on for the shares, and not for the counts.", "The d shell of Ca is wide enough to take in part of the neighbours' states, so its weight at the Fermi level can be too high.", "These states are calculated without spin–orbit coupling, which would split In 5p and Ir 5d."], "caution": "The crystal's structure or ground state is in some doubt; see the notes after the results.", "structure": {"cell": {"a": 4.44, "b": 16.774, "c": 7.53}, "sites": [["Ca", "4c", 0, 0.3692, 0.25], ["Ir", "4c", 0, 0.7261, 0.25], ["In", "4a", 0, 0, 0], ["In", "4c", 0, 0.5663, 0.25], ["In", "8f", 0, 0.1842, 0.0478]], "relaxed_in": "r²SCAN", "starting_structure": "a calculated one from the Alexandria database"}, "values": {"filled_shells": {"Ir 5d": {"electrons_per_atom": 8.3, "centre_eV": -2.35, "lower_mark_eV": -4.0, "upper_mark_eV": -1.0}, "In 5s": {"electrons_per_atom": 1.2, "centre_eV": -5.53, "lower_mark_eV": -8.6, "upper_mark_eV": -1.8}, "In 5p": {"electrons_per_atom": 2.1, "centre_eV": -3.08, "lower_mark_eV": -7.2, "upper_mark_eV": -0.5}}, "states_at_the_fermi_level_per_eV_per_atom": 0.42, "mean_states_per_eV_per_atom_in_ranges_from_the_fermi_level": {"−1.5 to 0 eV": 0.52, "−0.3 to 0 eV": 0.45, "0 to 0.3 eV": 0.4, "0 to 1.5 eV": 0.32}, "shares_at_the_fermi_level_percent": {"In 5p": 54, "Ir 5d": 18, "Ca 3d": 13, "In 5s": 9, "the rest": 5}, "states_at_the_fermi_level_per_eV_per_atom_of_its_element": {"Ca 3d": 0.34, "Ir 5d": 0.46, "In 5s": 0.058, "In 5p": 0.34}}, "ground_state": {"method": "r²SCAN", "program": "our DFT code", "energy_above_hull_meV_per_atom": 24, "magnetic_order": "none"}, "notes_on_the_results": {"notes": ["Within 1.5 eV of the Fermi level the density of states, per eV and atom and averaged over about 0.1 eV, is highest (0.62) at the lower end of that range. Within 1.5 eV of the Fermi level it is lowest (0.24) at +1.10 eV.", "The remaining notes are on the crystal's structure and ground state.", "The crystal lies 24 meV per atom above another structure of this formula, one from the Materials Project in space group Pmma."]}, "run_times": {"this_property": ["Our DFT code, r²SCAN single point with density of states, 2 runs (12 atoms, 320 k-points, 2,025-point k-mesh for the density of states): 51 to 79 s each on 16 vCPUs.", "Of these, the runs added for the analysis of the shells (methods run: r²SCAN) used 14 vCPU-minutes.", "Of these, the runs added for the analysis of the Fermi level (methods run: r²SCAN) used 21 vCPU-minutes.", "A calculation may also rest on runs that weren't added for it."]}}